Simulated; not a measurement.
{"formula": "NbPd6Au", "space_group": "P4/mmm", "property": "surface energy and work function", "of": {"face": "(1 0 1)", "termination": "half a plane of PdAu, with 2 Pd at 0.88 Å beneath it as cut"}, "method": {"name": "r²SCAN on a slab", "program": "dft", "known_error": "In our r²SCAN tests, work functions were 0.2 eV too low on average and up to 0.7 (37 faces of 16 crystals), and five elements' mean surface energies within 21% of measurement; compounds' are untested."}, "notes": ["The surface stress is rough: in our test on one face of a metal, it went from 0.8 to 1.9 N/m with the mesh and the thickness.", "The cut leaves half of one plane on each side, and a face that ends in a whole plane can have very different values.", "The slab is bare and stoichiometric. A learned potential (PET-OMat) chose its cut and starting positions, from which r²SCAN relaxed it. A reconstruction may have been missed, and no other thickness was tried.", "The values leave out spin–orbit coupling."], "structure": {"cell": {"a": 3.944, "c": 7.938}, "sites": [["Nb", "1a", 0, 0, 0], ["Pd", "1c", 0.5, 0.5, 0], ["Pd", "1d", 0.5, 0.5, 0.5], ["Pd", "4i", 0, 0.5, 0.2391], ["Au", "1b", 0, 0, 0.5]], "relaxed_in": "r²SCAN", "starting_structure": "a calculated one from the Alexandria database", "slab": {"atoms": 48, "thickness_A": 10.6, "surface_cell": {"a": 7.89, "b": 8.86, "gamma": 90.0}}}, "values": {"surface_energy_J_per_m2": 1.93, "work_function_eV": 4.81, "tensile_surface_stress_averaged_over_directions_N_per_m": 1.9, "outer_atoms_move_out_from_slab_middle_A": {"Au": -0.14, "Pd": -0.1}}, "ground_state": {"method": "r²SCAN", "program": "dft", "energy_above_hull_meV_per_atom": 0, "magnetic_order": "none"}, "notes_on_the_results": {"notes": ["The cut breaks 28.6 Pd–Pd (2.74 to 2.86 Å), 17.2 Pd–Au (2.79 to 2.86 Å) and 11.4 Nb–Pd (2.74 to 2.79 Å) bonds per nm², for the two new faces together.", "Another cut of this face gives 1.94 J/m², as the mean of its two sides."]}, "run_times": {"this_property": ["The learned potential PET-OMat, first guess at the structure, which DFT may not use (8 atoms): 13 s on 4 vCPUs (Intel Xeon).", "The learned potential PET-OMat, screening and relaxations of candidate slabs, 3 runs (at most 112 atoms): from 15 s (1 face) to 2.7 min (13 faces) on 16 vCPUs, summing to 3.6 min.", "r²SCAN relaxation in a fixed cell, 4 runs (cell with vacuum): from 30 s (24 atoms, 50 k-points, 4 steps) to 3.4 min (48 atoms, 25 k-points, 4 steps) on 16 vCPUs (Intel Xeon), summing to 5.8 min.", "r²SCAN single point, 4 runs: from 19 s (8 atoms, 1,764 k-points) to 95 s (16 atoms, 196 k-points, cell with vacuum) on 4 vCPUs (Intel Xeon), summing to 3.3 min.", "r²SCAN single point, 4 runs: from 22 s (16 atoms, 931 k-points) to 2.0 min (48 atoms, 49 k-points, cell with vacuum) on 16 vCPUs, summing to 4.8 min.", "Together these used 4.0 vCPU-hours.", "These runs were for 4 cuts of its faces together."]}}